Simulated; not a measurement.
{"formula": "CaLaPtCu", "space_group": "Amm2", "property": "plasma frequency and Fermi velocity", "method": {"name": "r²SCAN", "program": "The DFT code and BoltzTraP2 26.3.1", "known_error": "In our tests on 28 metals, its plasma frequencies missed the measured ones by 13% in the median and were mostly too high, most of all in the magnets Fe and FeSn, at 1.7 and 2.6 times the measured."}, "notes": ["BoltzTraP2 interpolated the bands from 342 irreducible k-points. The sums over the Fermi surface are at 300 K, without spin–orbit coupling. The plasma frequency is Drude's, unscreened. All electrons are taken to have one mean free path λ, which isn't calculated. Correlations that make electrons heavier are left out."], "values": {"plasma_frequency_eV": 3.64, "rms_fermi_velocity_1e5_m_per_s": 4.17, "resistivity_times_mean_free_path_1e-16_ohm_m2": 17.2, "lowest_plasma_frequency_eV": 2.53, "highest_plasma_frequency_eV": 4.23, "resistivity_times_mean_free_path_along_best_axis_1e-16_ohm_m2": 13.5, "resistivity_times_mean_free_path_along_worst_axis_1e-16_ohm_m2": 29.9}, "structure": {"cell": {"a": 4.319, "b": 4.079, "c": 11.018}, "sites": [["Ca", "2a", 0, 0, 0], ["La", "2b", 0.5, 0, 0.2771], ["Pt", "2a", 0, 0, 0.715], ["Cu", "2b", 0.5, 0, 0.5708]], "relaxed_in": "r²SCAN", "starting_structure": "a calculated one from the Alexandria database"}, "ground_state": {"method": "r²SCAN", "program": "dft", "energy_above_hull_meV_per_atom": 18, "magnetic_order": "none"}, "notes_on_the_results": {"notes": ["The plasma frequency is 4.23 eV along a, 3.92 along b and 2.53 along c, with a root mean square of 3.64. On their own k-mesh, these sums have 0.71 states per eV and atom at the Fermi level.", "The resistivity times λ is 13.5 × 10⁻¹⁶ Ω m² along a, 14.8 along b and 29.9 along c, with a harmonic mean of 17.2."]}, "run_times": {"this_property": ["r²SCAN single point with band energies, 3 runs (4 atoms, 480 k-points): from 21 s (bands at 150 k-points) to 26 s (bands at 342 k-points) on 4 vCPUs (AMD EPYC), summing to 70 s.", "BoltzTraP2, band interpolation and Boltzmann transport, 2 runs (4 atoms, 3 bands): 4 s (150 irreducible k-points) and 4 s (342 irreducible k-points) on 4 vCPUs (AMD EPYC).", "Together these used 5.2 vCPU-minutes."]}}